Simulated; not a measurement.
{"film": "amorphous Si₃N₄", "gas": "Kr", "method": "Plane-wave PAW DFT in VASP 6.6.1, at Γ, in fixed periodic cells with one neutral molecule or atom of the gas. The learned potential PET-MAD-S 1.6, with D3, proposed the sites and paths, and chose the optimiser's steps. Any structure here was then relaxed on r²SCAN+rVV10's own forces, with a cutoff of 400 eV and VASP's standard PAW datasets for most non-metals. Those settings also gave the vibrations, and leave multiple bonds such as N₂'s about 1% too long. Energies are single points at those structures, with more accurate datasets and a cutoff of 600 eV, in r²SCAN+rVV10, rev-vdW-DF2, PBE0-D3(BJ) and r²SCAN. The last lacks long-range dispersion, and any of them may prefer another site or path than the first's. Spin is assumed to be absent. Energies have no zero-point or thermal term, unless they say so.", "cells": "The film is modelled by 6 periodic cells, with no surface, which were chosen from 32 for a low energy, a wide gap and few dangling bonds. First learned NEP potentials quenched them from the melt at a median of about 20 K/ps and a chosen density, with springs against gas molecules, and the learned PET-MAD-S 1.6 annealed those. r²SCAN, in an earlier build of our DFT code, then aged each by keeping whichever of over 100 local disturbances lowered it, and r²SCAN+rVV10 relaxed it to zero stress. This case tried 5 of them, with their atoms relaxed again in VASP.", "check_against_measurements": "This case has no verdict of its own. r²SCAN+rVV10's medians, with zero-point energy, were compared with measurements by marks that were set beforehand. Plain, melt-quenched amorphous SiO₂ passes, against silica glass. For He, Ne, H₂, O₂, Ar and N₂ the barriers to diffusion are off by 0.11 eV (14%) on average, and the permeabilities, at 200 to 1,000 °C, by a factor of 5. With Kr too, the permeabilities' activation energies are off by 0.16 eV (19%). Ar's barriers are too high, and O₂'s and N₂'s too low. SiO₂ of ordinary density that was built by bond switching is too open: its permeabilities are about 30 times too high, and their activation energies just miss their mark of 25%. A looser set of four barriers to diffusion, whose real films may differ from these cells, is off by 44%, and misses its mark of 35%. He's in amorphous ZrSiO₄ is within 1%, and water's is too low by under 10% in SiO₂ and by about a quarter in porous SiCOH, but H₂'s in hydrogenated carbon is six times too high. Against membranes that probably have pores or defects, with no mark, the activation energies of He and H₂ in SiC:H are six to eight times too high, and in the most methylated SiCOH, He's is about 20% too high and CO₂'s a third of the measured one. So a deposited film may pass a gas far more easily than these cells do.", "known_errors": "These are of the barrier to permeation in r²SCAN+rVV10, with percentages of the values' mean size. A case's cells scatter by 0.42 eV (37%) on average, as a standard deviation, so a median of five is itself rough. In cells of 22 films, nearly all of light elements, eight k-points or single points in a second code (our DFT code) each moved it by under 0.01 eV (under 1%) on average. Relaxing at the final settings moved it by 0.02 eV (1%), mostly through one cell that fell by a fifth. In the learned potential, eight copies of the cell with one molecule lowered it by 0.04 eV (3%) on average, and by up to 0.12 eV, in the 20 that converged. A harder search from another seed gave the same value, to 0.03 eV, in 24 of 28 cells, a lower one in two, a higher one in one, and no path in one. ", "film_alone": {"atoms_in_a_cell": {"N": 64, "Si": 48}, "density_g_per_cm3": 3.08, "median_gap_at_Γ_eV": {"r²SCAN+rVV10": 3.24, "rev-vdW-DF2": 2.81, "PBE0-D3(BJ)": 4.89, "r²SCAN": 3.26}}, "definitions": "A cell's path is the lowest that was found on which the gas can go on without end, in any one direction, through the periodic film. A window is a narrow place between two voids, and a top is a maximum of the energy along a path. The barrier to permeation is the highest top's energy minus the free gas's, and is negative where the whole path lies below that. The barrier to diffusion is that top's energy minus the cell's lowest site's, for a gas that has come to equilibrium among the sites. The gas has to stay whole, with no new covalent bond, though it may bind to a metal's ion, and H₂O, NH₃, HF and H₂ to any cation. Nothing here includes pinholes, cracks, grain boundaries, pores wider than a cell or transport after a reaction, any of which can carry far more in a real film. The potential searched the windows, dropping any hop in which the gas reacts, and it alone shows that a path joins up. DFT converged those of its tops that could be the highest, and their rivals, and then relaxed to both sides of the highest. A ring is a loop of the film's bonds at that top. The gas is followed in straight lines from the top to the minima on both sides, and may cross the smallest ring well before or after the top, which counts only if that ring is still whole. A larger ring is also named if one was found around the gas at the top. A top's lowest vibration is taken for the one along the path, and is left out. The gas's vibrations are harmonic, with the film held. One whose force constant is negative or under 0.05 eV/Å² is listed as soft, and is raised to that wherever it's used. The film's strain energy is that of its atoms as they stand, with the gas taken away, minus the relaxed film's. Two of the film's atoms count as bonded up to 0.33 Å beyond their covalent radii's sum, but not a metal to a metal, Si or Ge, nor two cations that only share an edge. A bond is listed as broken or made only if their distance also changes by more than 0.5 Å.", "cells_with_a_value": 5, "doubts": ["Some of these results are doubtful; see the notes after them."], "median_barrier_to_permeation_eV": {"r²SCAN+rVV10": 9.01, "rev-vdW-DF2": 8.66, "PBE0-D3(BJ)": 8.39, "r²SCAN": 9.36}, "methods_with_dispersion_agree_on_that": {"on_the_sign": true, "spread_eV": 0.62, "as_a_percent_of_r²SCAN+rVV10's": 7}, "median_barrier_to_diffusion_eV": {"r²SCAN+rVV10": 7.04, "rev-vdW-DF2": 6.83, "PBE0-D3(BJ)": 6.86, "r²SCAN": 7.03}, "r²SCAN+rVV10's_medians_with_the_gas's_zero-point_energy_eV": {"permeation": 9.04, "diffusion": 7.04}, "rough_permeability": {"about": "By transition-state theory at each cell's highest top alone: (kT/h) × (q_top/q_gas) × exp(−E/kT) × L²/(3V) ÷ RT. E is the barrier to permeation with no zero-point energy, L the path's repeat and V the cell's volume. q_top is the partition function of the gas's vibrations there, less the lowest, and q_gas the free ideal gas's in a unit volume, both from the bottoms of their wells. Every method takes r²SCAN+rVV10's vibrations. For a dilute gas, the flux through a film is this times the difference in pressure, divided by the thickness. It leaves out other paths and tops, tunnelling, the film's own motion and any change in the film on heating. It's therefore uncertain by a power of ten at best, and by many where the barrier is high, the film is cold or the cells differ.", "median_log10_of_mol_per_m_s_Pa": {"25 °C": {"r²SCAN+rVV10": -167.6, "rev-vdW-DF2": -161.4, "PBE0-D3(BJ)": -157.1, "r²SCAN": -173.6}, "200 °C": {"r²SCAN+rVV10": -111.1, "rev-vdW-DF2": -107.2, "PBE0-D3(BJ)": -104.5, "r²SCAN": -114.9}, "400 °C": {"r²SCAN+rVV10": -82.5, "rev-vdW-DF2": -79.8, "PBE0-D3(BJ)": -77.9, "r²SCAN": -85.2}, "900 °C": {"r²SCAN+rVV10": -53.7, "rev-vdW-DF2": -52.1, "PBE0-D3(BJ)": -51.0, "r²SCAN": -55.2}}, "r²SCAN+rVV10's_in_each_cell": {"25 °C": [-161.6, -194.3, -177.5, -164.6, -167.6], "200 °C": [-107.3, -127.8, -117.3, -109.1, -111.1], "400 °C": [-79.8, -94.1, -86.7, -81.0, -82.5], "900 °C": [-52.1, -60.1, -55.9, -52.6, -53.7]}}, "by_cell": {"cell 1": {"search": "The potential tried 73 windows and relaxed 59 hops among 43 sites, in 26,428 force calls. The path repeats after 10.6 Å. DFT was run at 1 of its 6 tops, and at 4 of rival paths.", "highest_top": {"energy_above_the_free_gas_eV": {"r²SCAN+rVV10": 8.66, "rev-vdW-DF2": 8.19, "PBE0-D3(BJ)": 8.26, "r²SCAN": 9.06}, "r²SCAN+rVV10": {"it_is": "a converged saddle", "zero-point_energy_above_the_free_gas's_eV": 0.03, "gas's_wavenumbers_per_cm": [230, 260], "nearest_contacts_Å": "Kr···N 2.45, Kr···Si 2.50, Kr···Si 2.50, Kr···N 2.57, Kr···Si 2.59, Kr···N 2.63", "gas's_Bader_charge": -0.09, "from_its_centre_to_the_untouched_film's_nearest_atom_Å": 1.71, "film's_largest_move_Å": "N 0.77", "film's_strain_energy_eV": 3.79, "film's_bonds_changed": {"broken": {"Si–N": 1}}, "film's_atoms_within_4_Å_of_that_centre": "N 0.79 0.07 -2.32; Si 2.26 0.92 -0.51; Si 0.64 1.16 2.12; N -2.26 -1.22 0.03; Si -1.67 -0.95 1.74; N 2.20 0.82 1.18; N -0.50 -2.19 1.46; Si -0.68 1.14 -2.38; N -0.80 0.32 2.67; Si -1.19 -2.63 -0.08; N -1.14 2.44 -1.18; N 0.26 2.67 1.27; N 1.54 2.32 -1.18; Si 0.68 -1.71 -2.52; Si 0.22 3.14 -0.37; N -0.02 -2.88 -1.33; Si -3.05 -0.17 -1.11; N -2.08 0.15 -2.57; N 3.45 -0.08 -1.16; N -3.40 1.33 -0.36"}}, "barrier_to_diffusion_eV": {"r²SCAN+rVV10": 7.04, "rev-vdW-DF2": 6.56, "PBE0-D3(BJ)": 6.86, "r²SCAN": 7.03}, "the_step_across_that_top_in_r²SCAN+rVV10": {"gas's_move_Å": 6.1, "film's_largest_move_Å": 0.5, "smallest_ring_found_that_the_gas_passes_through": "Si₅N₅", "larger_ring_found_around_the_gas_at_the_top": "Si₆N₆", "top_above_the_minima_on_its_two_sides,_at_the_relaxations'_settings_eV": [2.69, 4.74]}}, "cell 2": {"search": "The potential tried 70 windows and relaxed 182 hops among 79 sites, in 85,015 force calls. The path repeats after 17.9 Å. DFT was run at 3 of its 17 tops, and at 13 of rival paths.", "highest_top": {"energy_above_the_free_gas_eV": {"r²SCAN+rVV10": 10.61, "rev-vdW-DF2": 10.33, "PBE0-D3(BJ)": 10.1, "r²SCAN": 10.97}, "r²SCAN+rVV10": {"it_is": "a converged saddle", "zero-point_energy_above_the_free_gas's_eV": 0.04, "gas's_wavenumbers_per_cm": [270, 340], "nearest_contacts_Å": "Kr···Si 2.23, Kr···N 2.30, Kr···N 2.47, Kr···Si 2.49, Kr···N 2.62, Kr···N 2.62", "gas's_Bader_charge": -0.14, "from_its_centre_to_the_untouched_film's_nearest_atom_Å": 1.85, "film's_largest_move_Å": "N 0.64", "film's_strain_energy_eV": 4.07, "film's_bonds_changed": {"broken": {"Si–N": 1}}, "film's_atoms_within_4_Å_of_that_centre": "Si 1.92 -1.13 0.14; N -1.54 1.70 0.21; N 1.53 -0.84 -1.74; Si -0.15 -1.35 -2.09; N 1.00 -1.85 1.56; N 1.87 1.49 1.07; N -1.32 0.11 -2.27; Si -1.96 0.66 1.64; N -0.50 0.50 2.62; Si -0.53 -1.19 2.52; N -2.03 -1.07 1.72; Si -1.76 1.69 -1.53; N -0.20 -2.75 -1.01; Si 0.92 1.46 2.44; Si 2.26 0.65 -2.19; N 1.95 2.22 -1.54; Si -0.83 3.11 0.93; Si 1.84 2.88 0.06; N -0.08 2.85 2.39; N 0.31 3.79 -0.12; N 3.57 -1.39 0.21; N -0.95 2.96 -2.40; Si 0.78 -3.67 1.37"}}, "barrier_to_diffusion_eV": {"r²SCAN+rVV10": 7.03, "rev-vdW-DF2": 6.83, "PBE0-D3(BJ)": 6.87, "r²SCAN": 6.98}, "the_step_across_that_top_in_r²SCAN+rVV10": {"gas's_move_Å": 2.4, "film's_largest_move_Å": 1.2, "smallest_ring_found_that_the_gas_passes_through": "Si₅N₅", "top_above_the_minima_on_its_two_sides,_at_the_relaxations'_settings_eV": [0.56, 3.35]}}, "cell 3": {"search": "The potential tried 72 windows and relaxed 150 hops among 63 sites, in 63,288 force calls. The path repeats after 10.4 Å. DFT was run at 2 of its 8 tops, and at 4 of rival paths.", "highest_top": {"energy_above_the_free_gas_eV": {"r²SCAN+rVV10": 9.62, "rev-vdW-DF2": 9.27, "PBE0-D3(BJ)": 9.25, "r²SCAN": 10.02}, "r²SCAN+rVV10": {"it_is": "a converged saddle", "zero-point_energy_above_the_free_gas's_eV": 0.02, "gas's_wavenumbers_per_cm": [130, 260], "nearest_contacts_Å": "Kr···N 2.48, Kr···N 2.55, Kr···Si 2.77, Kr···Si 2.79, Kr···N 2.87, Kr···Si 2.87", "gas's_Bader_charge": -0.02, "from_its_centre_to_the_untouched_film's_nearest_atom_Å": 1.59, "film's_largest_move_Å": "N 1.96", "film's_strain_energy_eV": 7.06, "part_of_that_which_stays_once_the_film_is_relaxed_without_the_gas_eV": 3.66, "film's_bonds_changed": {"broken": {"Si–N": 2}, "made": {"Si–N": 3}}, "film's_atoms_within_4_Å_of_that_centre": "N -0.26 0.10 2.46; N -0.89 -0.84 -2.24; Si 0.93 -1.15 2.34; Si -0.37 -2.24 -1.61; N 1.42 0.80 -2.36; Si 1.24 2.17 -1.42; N 0.95 2.72 0.25; N 2.45 -0.88 1.56; Si 0.12 0.28 -3.20; Si -1.94 -0.09 2.62; N 3.08 1.23 -0.13; N -0.86 -3.22 -0.34; Si 3.33 -0.48 0.16; N -0.35 2.91 -1.77; Si -1.45 -2.88 1.28; N -2.77 -1.51 1.44; Si -2.50 -0.46 -2.38; N -0.18 -2.64 2.42; Si 2.48 2.46 0.93; N -2.95 1.15 -1.83; Si -1.71 2.29 -2.41; N 3.22 -1.72 -1.02; N 2.31 1.92 2.55; N -3.30 -1.67 -1.51"}}, "barrier_to_diffusion_eV": {"r²SCAN+rVV10": 7.76, "rev-vdW-DF2": 7.39, "PBE0-D3(BJ)": 7.64, "r²SCAN": 7.76}, "the_step_across_that_top_in_r²SCAN+rVV10": {"gas's_move_Å": 4.9, "film's_largest_move_Å": 0.7, "smallest_ring_found_that_the_gas_passes_through": "Si₇N₇", "top_above_the_minima_on_its_two_sides,_at_the_relaxations'_settings_eV": [3.87, 1.72]}}, "cell 4": {"search": "The potential tried 72 windows and relaxed 117 hops among 53 sites, in 54,017 force calls. The path repeats after 15.0 Å. DFT was run at 11 of its 16 tops, and at 11 of rival paths.", "highest_top": {"energy_above_the_free_gas_eV": {"r²SCAN+rVV10": 8.85, "rev-vdW-DF2": 8.66, "PBE0-D3(BJ)": 8.31, "r²SCAN": 9.2}, "r²SCAN+rVV10": {"it_is": "a converged saddle", "zero-point_energy_above_the_free_gas's_eV": 0.03, "gas's_wavenumbers_per_cm": [240, 290], "nearest_contacts_Å": "Kr···Si 2.39, Kr···N 2.47, Kr···N 2.51, Kr···N 2.63, Kr···N 2.65, Kr···Si 2.67", "gas's_Bader_charge": -0.07, "from_its_centre_to_the_untouched_film's_nearest_atom_Å": 1.68, "film's_largest_move_Å": "Si 1.37", "film's_strain_energy_eV": 3.77, "part_of_that_which_stays_once_the_film_is_relaxed_without_the_gas_eV": 2.03, "film's_bonds_changed": {"broken": {"Si–N": 3}, "made": {"Si–N": 2}}, "film's_atoms_within_4_Å_of_that_centre": "Si -0.02 1.37 -1.96; N 0.33 2.40 -0.52; N -1.18 -1.46 1.66; N 0.82 -2.44 -0.54; N 0.77 -0.08 -2.53; Si 0.17 -2.48 0.99; Si -0.75 -0.08 2.64; N -1.29 1.46 1.96; Si 1.35 -1.63 -1.84; Si -0.79 2.60 0.79; N 2.65 -0.33 0.95; N -1.67 1.15 -2.21; Si -2.71 -1.24 0.79; N 0.89 -0.07 3.06; N -2.95 -0.84 -0.89; Si 2.18 -1.01 2.36; Si 2.00 2.69 -0.45; N 2.81 1.67 -1.60; N 1.54 -2.58 2.14; N -2.24 2.99 -0.02; Si -3.13 0.34 -2.07; Si 3.58 -1.21 -0.04; N 3.16 -1.32 -1.83"}}, "barrier_to_diffusion_eV": {"r²SCAN+rVV10": 7.18, "rev-vdW-DF2": 6.99, "PBE0-D3(BJ)": 6.84, "r²SCAN": 7.12}, "the_step_across_that_top_in_r²SCAN+rVV10": {"gas's_move_Å": 1.8, "film's_largest_move_Å": 0.9, "smallest_ring_found_that_the_gas_passes_through": "Si₅N₅", "top_above_the_minima_on_its_two_sides,_at_the_relaxations'_settings_eV": [0.23, 0.68]}}, "cell 5": {"search": "The potential tried 74 windows and relaxed 106 hops among 48 sites, in 57,341 force calls. The path repeats after 10.9 Å. DFT was run at 6 of its 16 tops, and at 1 of rival paths.", "highest_top": {"energy_above_the_free_gas_eV": {"r²SCAN+rVV10": 9.01, "rev-vdW-DF2": 8.64, "PBE0-D3(BJ)": 8.39, "r²SCAN": 9.36}, "r²SCAN+rVV10": {"it_is": "a converged saddle", "zero-point_energy_above_the_free_gas's_eV": 0.04, "gas's_wavenumbers_per_cm": [260, 330], "nearest_contacts_Å": "Kr···Si 2.20, Kr···N 2.39, Kr···N 2.46, Kr···N 2.50, Kr···N 2.51, Kr···N 2.53", "gas's_Bader_charge": -0.07, "from_its_centre_to_the_untouched_film's_nearest_atom_Å": 1.04, "film's_largest_move_Å": "Si 1.56", "film's_strain_energy_eV": 3.06, "part_of_that_which_stays_once_the_film_is_relaxed_without_the_gas_eV": 0.4, "film's_bonds_changed": {"broken": {"Si–N": 1}, "made": {"Si–N": 2}}, "film's_atoms_within_4_Å_of_that_centre": "Si 1.06 1.82 -0.61; N -1.95 -1.36 -0.26; N 0.13 2.27 0.92; N 1.67 0.46 -1.80; N 0.90 -2.30 -0.45; N -0.98 -0.18 2.32; Si 2.17 -1.09 -1.29; N -0.48 2.28 -1.49; Si -0.74 -2.54 -0.90; Si -2.28 -0.93 1.46; Si -1.09 1.66 2.30; N 1.79 -1.51 2.04; Si 0.28 -1.19 2.89; N -2.39 1.78 1.05; Si -1.73 2.65 -0.31; N 2.74 2.16 -0.08; N 3.43 -0.62 -0.21; Si 1.78 -2.88 0.90; Si -3.30 -1.25 -1.24; N -0.49 -2.73 -2.71; Si 1.74 0.80 -3.41; Si 3.80 0.92 0.51"}}, "barrier_to_diffusion_eV": {"r²SCAN+rVV10": 6.84, "rev-vdW-DF2": 6.45, "PBE0-D3(BJ)": 6.5, "r²SCAN": 6.82}, "the_step_across_that_top_in_r²SCAN+rVV10": {"gas's_move_Å": 6.2, "film's_largest_move_Å": 0.4, "smallest_ring_found_that_the_gas_passes_through": "Si₅N₅", "top_above_the_minima_on_its_two_sides,_at_the_relaxations'_settings_eV": [4.0, 4.42]}}}, "notes_on_the_results": {"doubts": ["The search in cell 2 stopped at its limit, so a lower path is more likely to have been missed there.", "The search in cell 4 stopped at its limit, so a lower path is more likely to have been missed there."]}, "run_times": ["r²SCAN+rVV10 relaxation and vibrations of the free gas, in VASP (1 atoms): 47 s on 16 vCPUs (AMD EPYC).", "single points in r²SCAN+rVV10, then rev-vdW-DF2, then r²SCAN, then PBE0-D3(BJ), in VASP, 16 runs (1 to 113 atoms): 177 to 1,857 s each on 16 vCPUs (AMD EPYC, Intel Xeon).", "r²SCAN+rVV10 relaxation of the film alone, in VASP, 11 runs (112 atoms): 123 to 612 s each on 16 vCPUs (AMD EPYC, Intel Xeon).", "the search for sites and paths with the learned potential PET-MAD-S 1.6, 5 runs (113 atoms): 4,613 to 11,484 s each on 16 vCPUs (AMD EPYC, Intel Xeon).", "r²SCAN+rVV10 relaxation of the gas at a site, in VASP, 10 runs (113 atoms): 113 to 176 s each on 16 vCPUs (AMD EPYC, Intel Xeon).", "r²SCAN+rVV10 search for the saddle at a top, in VASP, 56 runs (113 atoms): 269 to 3,444 s each on 16 vCPUs (AMD EPYC, Intel Xeon).", "r²SCAN+rVV10 second search for a saddle, with the electrons converged to 1e-7 eV, in VASP, 3 runs (113 atoms): 862 to 1,343 s each on 16 vCPUs (Intel Xeon).", "r²SCAN+rVV10 relaxations from both sides of the highest top, in VASP, 5 runs (113 atoms): 551 to 1,421 s each on 16 vCPUs (AMD EPYC).", "single points in r²SCAN+rVV10, in VASP, 10 runs (112 atoms): 175 to 486 s each on 16 vCPUs (AMD EPYC, Intel Xeon).", "r²SCAN+rVV10 vibrations of the gas in the held film, in VASP, 10 runs (113 atoms): 278 to 444 s each on 16 vCPUs (AMD EPYC, Intel Xeon)."]}